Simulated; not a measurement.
{"formula": "Cs2KNiF6", "space_group": "I4/mmm", "property": "band gap", "method": {"name": "HSE06, without phonons or spin–orbit coupling", "program": "dft", "known_error": "In our tests on 44 magnetic insulators of 3d metals, HSE06 missed the measured gap, mostly an edge of absorption, by 0.7 eV on average, and was usually too wide."}, "notes": ["The least direct gap is taken within one spin.", "HSE06's band edges were sought on its k-mesh, at points where the ground state's bands lie at or near their edges, and where its own levels pointed to a narrower gap. So a place that symmetry doesn't fix is usually taken from those bands, and is only rough.", "Excitations within a partly filled d shell can absorb light far below this gap.", "Coordinates of k are in the reciprocal axes of the conventional cell.", "The remaining notes are on the crystal's structure and ground state.", "r²SCAN+U can choose the wrong magnetic order, or give one to a crystal that really has none.", "With a U, an order of the d orbitals can distort a crystal far more than it really does."], "caution": "The crystal's structure or ground state is in some doubt; see the notes after the results.", "structure": {"cell": {"a": 6.368, "c": 8.756}, "sites": [["Cs", "4d", 0, 0.5, 0.25], ["K", "2a", 0, 0, 0], ["Ni", "2b", 0, 0, 0.5], ["F", "4e", 0, 0, 0.2954], ["F", "8h", 0.2854, 0.2854, 0]], "relaxed_in": "r²SCAN+U (U = 2.4 eV on Ni)", "starting_structure": "a calculated one from the Materials Project"}, "values": {"band_gap_eV": 2.95, "gap_type": "indirect", "valence_top_at": "zone-boundary point k = (0.5, 0, 0.5)", "conduction_bottom_at": "zone-boundary point k = (0, 0, 1)", "least_direct_gap_eV": 3.06, "least_direct_gap_at": "near k = (0.65, 0, 0)", "sizes_of_the_largest_moments_within_atomic_spheres_μB": {"Ni": 0.84}}, "ground_state": {"method": "r²SCAN+U", "program": "dft", "energy_above_hull_meV_per_atom": 0, "band_gap_eV": 1.15, "magnetic_order": "ferromagnetic", "kind_of_order_is_decided_in_this_method": false}, "notes_on_the_results": {"notes": ["Both edges belong to the majority spin.", "The remaining notes are on the crystal's structure and ground state.", "The crystal's relaxation began in space group Fm-3m with 10 atoms in the primitive cell, and didn't keep that symmetry.", "The magnetic order is undecided, since the lowest states are too close to rank with confidence."]}, "run_times": {"this_property": ["HSE06 single point with band energies (10 atoms, 75 k-points, bands at 6 k-points, spin-polarised): 38 s on 16 vCPUs (AMD EPYC)."]}}